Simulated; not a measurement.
{"property": "capture of carriers at a defect's level", "host": "wurtzite GaN", "formula": "GaN", "space_group": "P6_3mc", "defect": "Sn on a site of Ga next to an interstitial F", "symbol": "Sn_Ga–F_i", "level": "(+1/0)", "series": ["Capture at the levels of Sn_Ga–F_i in wurtzite GaN", "Capture at the (+1/0) level of Sn_Ga in wurtzite GaN, alone and with a neighbouring defect", "Capture at the (+1/0) level of F_i in wurtzite GaN, alone and with a neighbouring defect"], "method": "Every value is calculated by DFT, and not measured, in our plane-wave PAW DFT code. Each is under its method's name: the screened hybrid HSE06; DD-r²SCAN, which is r²SCAN with a share of 1/ε∞ = 0.184 of unscreened exact exchange; the middle-range hybrid HISS; or plain r²SCAN, whose gap is too narrow. The cell has 156 sites, on r²SCAN's lattice, with one mean-value k-point and smooth cutoffs centred on 510 eV (HSE06 and HISS) and 570 eV (DD-r²SCAN and r²SCAN). Each charge's start came from a search of many sites, shapes and spins in r²SCAN and HSE06, on an earlier build. HSE06 relaxed those starts. To find two states that a downhill path joins, one charge's structure is then given the other charge and relaxed. Each method relaxed both states at those spins, and followed each along the line through the minima, with closed shells kept unpolarised. Lower electronic states were searched for at both minima's structures, and not at the other points. The points take a looser SCF tolerance than the default, which moved a test's energy by under 0.2 meV. Where the carrier leaves its orbital on the defect, the difference of the two curves is extended as a straight line. Levels have Kumagai and Oba's correction (Phys. Rev. B 89, 195205), and count from that method's own band edges. The ions beyond the cell are added, as a second vibration that a point charge displaces, to the relaxation energies, Huang–Rhys factors, light, barriers and cross-sections. Cross-sections follow Alkauskas, Yan and Van de Walle (Phys. Rev. B 90, 075202), on each method's anharmonic curves. All take HSE06's electron–phonon coupling with the bands within 26 meV of the edge, uncorrected for the cell's charge, and a point charge's Sommerfeld factor at HSE06's harmonic mean mass. That analysis is by our own code. There is no spin–orbit coupling, dispersion term, vibrational entropy or narrowing of the gap by vibrations.", "lab_check": {"result": "This kind missed most of the marks that were set before it was compared with measurements. Only its levels passed. The figures are HSE06's, mostly for Si, Ge and GaN, and no gate oxide or silicon nitride was checked.", "levels": "Passed in HSE06 and DD-r²SCAN, and missed in the other two. 55 of 57 were found, and missed by 0.13 eV on average (10% of the gap), and by up to 0.67. DD-r²SCAN's missed by 0.13, HISS's by 0.18 and r²SCAN's by 0.28. Differences within a host missed by 0.14 eV, which is 90% of their mean size, though those over 0.2 eV had the right sign in 93% of pairs. The only three in oxides (Ga₂O₃ and ZnO) were all about 0.4 eV too shallow (34 to 71% of their depth). HSE06's gaps of GaN and AlN are 8% too narrow, and the other hybrids' 5 to 16% too wide. Oxides' gaps may be further off.", "relaxation_energies": "Missed. 20 were too large by 0.17 eV on average (53% of the measured mean), as an offset and not a factor, and the other hybrids' were larger still. In GaN about 0.07 eV of that comes from how the measured ones are defined. Changes within a host were good to 28%, and those over 0.1 eV had the right sign in 96% of pairs. Ten phonon energies were 37% too low, largely as they leave out the ions beyond the cell.", "light": "Missed. All 16 energies were too low, by 0.45 eV on average (17%; DD-r²SCAN's missed by 12% and HISS's by 11%) and by up to 1.3 in ZnO, though changes over 0.2 eV within a host all had the right sign. Ten widths in GaN were within 11% on average, but their order was unreliable.", "cross_sections": "Missed badly. 30 of 44 got a value. The 16 that release under three times their relaxation energy were off by a median factor of 10, and by up to 10⁵. The other 14 were off by a median factor of about 6,000, and by up to 10¹⁰ or more, nearly all too low, as were all 7 at attractive centres.", "barriers": "Missed. The cross-sections' own had a value for only 11, which missed by 0.02 eV on average, or as much as their size. Of the 16 classical barriers on the curves, 8 were under 0.1 eV, and the rest were 0.12 to 2.3 eV. So a high barrier or a small cross-section here doesn't show that the real capture is slow."}, "known_error": "A random sample, of 69 levels of 25 defects, was repeated in HSE06 in a cell about twice as large, at one k-point. In gaps over 2 eV the levels moved by 0.3% of the gap on average, the relaxation energies by 1.5% of their mean and the barriers by 5% of theirs. In narrower gaps those were 1.3%, 7% and 27%, the last mostly in a few cases. Cross-sections typically moved under twofold, but at worst by over 10⁵ (in Ge). By the later, fuller set of those repeats, about one in nine distances between the minima, and one in seven Huang–Rhys factors, moved by 10% or more. Searching 26 crossings in all coordinates changed their barriers by about 20% of their mean, and lowered 5 by over 0.1 eV. In a small cell, VASP's HSE06 repeated 172 sums of the two relaxation energies to 0.3% of their mean in the wider gaps, and to 0.5% in the narrower. In one more it ended in another electronic state, and was 55% higher. A barrier that rests on an extended curve is rough. Searching 61 defects again, with three times the random moves, found a lower state at 7 of their 183 stable charges (4%).", "definitions": "Q is the mass-weighted distance along the straight line from the higher charge's minimum (x = 0) to the lower's (x = 1). A charge's relaxation energy is its energy at the other's structure above its own minimum. Its phonon energy is from the cell's curvature along Q about that minimum, and its Huang–Rhys factor counts the phonons in its relaxation. A barrier on the curves is the least classical energy at which the two states meet, with the carrier at its band's edge. Tunnelling or a crossing off the line can make a real activation energy far lower, and a repulsive centre's field adds to it. Marcus's is (released − λ)²/4λ, for the mean relaxation energy λ, where the two are within twofold. A capture is inverted if it releases more than the final charge's relaxation energy. Light's energies are vertical ones, between the level and that band's edge. They're given where they lie in the gap and both charges keep the carrier on the defect, and don't show that it glows. A width is at half height, for a Gaussian. It takes one vibration along the line for all those in the cell, and so is narrower than they would give wherever soft and stiff ones both take part. A cross-section is for direct capture by many phonons alone, into one final structure, and is the coefficient over √(3kT/m), with the density-of-states mass. It leaves out capture through excited or hydrogen-like states, other vibrations, Auger capture and light, so a real one can be far larger. The carrier is taken to be in its band, though many oxides trap holes by themselves. A host's atom between the sites, with an empty site beside it, has sometimes just swung aside by about 1 Å, with its bonds whole. A small v is a vacancy.", "notes_with_values_in_HSE06_unless_they_name_another_method": ["Some of these results are doubtful; see the notes after them."], "band_gap_eV": {"HSE06": 3.21, "DD-r²SCAN": 3.69, "HISS": 4.06, "r²SCAN": 2.36}, "level_above_valence_band_eV": {"HSE06": 0.2, "DD-r²SCAN": 0.48, "HISS": 0.67, "r²SCAN": -0.32}, "distance_between_the_minima_u½Å": {"HSE06": 5.75, "DD-r²SCAN": 5.7, "HISS": 5.83, "r²SCAN": 5.51}, "longest_move_of_an_atom_Å": {"HSE06": 0.5, "DD-r²SCAN": 0.49, "HISS": 0.51, "r²SCAN": 0.48}, "part_of_each_relaxation_energy_from_ions_beyond_the_cell_eV": 0.14, "states": [{"charge": 1, "net_spin_μB": 1, "structure_in_HSE06": "One Sn lies on a 4-fold site of Ga, with 4 N at 2.05 to 2.07 Å and 1 F at 2.23 Å. One F lies between the sites, with 3 Ga at 1.89 to 2.45 Å, 4 N at 2.17 to 2.46 Å and 1 Sn at 2.23 Å. Those two atoms are 2.23 Å apart. Of the host's other atoms, these have drawn apart: Ga–N from 1.95 to 3.00 Å.", "relaxation_is_a_rough_one_from_an_extended_curve_in": "HSE06, DD-r²SCAN, HISS and r²SCAN", "relaxation_energy_eV": {"HSE06": 1.26, "DD-r²SCAN": 1.37, "HISS": 1.54, "r²SCAN": 0.88}, "phonon_energy_meV": {"HSE06": 19, "DD-r²SCAN": 20, "HISS": 21, "r²SCAN": 18}, "Huang_Rhys_factor": {"HSE06": 60.0, "DD-r²SCAN": 64.0, "HISS": 69.0, "r²SCAN": 42.0}}, {"charge": 0, "net_spin_μB": 0, "structure_in_HSE06": "One Sn lies on a 4-fold site of Ga, with 1 F at 2.03 Å and 4 N at 2.05 to 2.10 Å. One F lies between the sites, with 4 Ga at 2.00 to 2.60 Å, 1 Sn at 2.03 Å and 6 N at 2.30 to 2.47 Å. Those two atoms are 2.03 Å apart.", "relaxation_energy_eV": {"HSE06": 1.95, "DD-r²SCAN": 1.97, "HISS": 2.02, "r²SCAN": 1.86}, "phonon_energy_meV": {"HSE06": 39, "DD-r²SCAN": 39, "HISS": 40, "r²SCAN": 39}, "Huang_Rhys_factor": {"HSE06": 48.0, "DD-r²SCAN": 48.0, "HISS": 49.0, "r²SCAN": 45.0}}], "electron_capture": {"reaction": "Sn_Ga–F_i(+1) + e⁻ → Sn_Ga–F_i(0)", "centre": "attractive", "energy_released_eV": {"HSE06": 3.02, "DD-r²SCAN": 3.21, "HISS": 3.39, "r²SCAN": 2.68}, "barrier_on_the_curves_eV": {"HISS": "not found, as the level stops moving"}, "Marcus's_barrier_eV": {"HSE06": 0.31, "DD-r²SCAN": 0.35, "HISS": 0.36}, "emitted_light_eV": {"HSE06": 1.06, "DD-r²SCAN": 1.24, "HISS": 1.37, "r²SCAN": 0.82}, "its_width_at_0_K_eV": {"HSE06": 0.39, "DD-r²SCAN": 0.4, "HISS": 0.39, "r²SCAN": 0.4}, "doubts_on_the_cross_section": "An attractive centre often captures much faster through its hydrogen-like states.", "direct_multiphonon_cross_section_at_300_K_cm²": {"HSE06": 2.3e-20, "DD-r²SCAN": 1.1e-21, "r²SCAN": 1.5e-18}, "its_range_among_the_hybrids_in_decades": 1.3, "in_HSE06": {"coupling_eV_per_u½Å": 0.0098, "coupling_taken_at": "Sn_Ga–F_i(+1)", "Sommerfeld_factor_at_300_K": 7.4, "coefficient_at_300_K_cm³_per_s": 6e-13, "cross_section_cm²": {"150 K": 4.9e-21, "450 K": 8.9e-20}, "its_activation_energy_near_300_K_eV": 0.08}}, "hole_capture": {"reaction": "Sn_Ga–F_i(0) + h⁺ → Sn_Ga–F_i(+1)", "centre": "neutral", "energy_released_eV": {"HSE06": 0.2, "DD-r²SCAN": 0.48, "HISS": 0.67, "r²SCAN": -0.32}, "barrier_rests_on_an_extended_curve_in": "HSE06, DD-r²SCAN and r²SCAN", "Marcus's_barrier_eV": {"HSE06": 0.31, "DD-r²SCAN": 0.21, "HISS": 0.17}, "absorbed_light_that_frees_the_carrier_eV": {"HSE06": 2.15, "DD-r²SCAN": 2.45, "HISS": 2.69, "r²SCAN": 1.54}, "doubts_on_the_cross_section": "The coupling along the line is very weak, as it is where symmetry forbids it, so other vibrations, or a band just past the edge, may carry the capture.", "direct_multiphonon_cross_section_at_300_K_cm²": {"HSE06": 6.3e-23, "DD-r²SCAN": 7.4e-21, "HISS": 1e-20, "r²SCAN": "under 1e-24"}, "its_range_among_the_hybrids_in_decades": 2.2, "in_HSE06": {"coupling_eV_per_u½Å": 0.0009, "coupling_taken_at": "Sn_Ga–F_i(+1)", "Sommerfeld_factor_at_300_K": 1.0, "coefficient_at_300_K_cm³_per_s": 6.3e-16, "cross_section_cm²": {"150 K": "under 1e-24", "450 K": 3.6e-21}, "its_activation_energy_near_300_K_eV": 0.31}}, "agreement_between_methods": {"the_level_lies": {"in the gap's lower half": "HSE06, DD-r²SCAN and HISS", "outside the gap": "r²SCAN"}, "the_lower_barrier_on_the_curves_is": {"the hole's": "HSE06 and DD-r²SCAN", "the electron's": "r²SCAN"}, "the_electron's_capture_is": {"inverted": "HSE06, DD-r²SCAN, HISS and r²SCAN"}, "the_hole's_capture_is": {"not inverted": "HSE06, DD-r²SCAN, HISS and r²SCAN"}, "range_of_λ_among_the_hybrids_as_percent_of_its_mean": 10}, "atoms_in_HSE06": {"orbital_that_takes_the_carrier": "By Löwdin's projections at x = 0.4 and one k-point, which can make like atoms differ, it has 64% on N5 (mostly p), 8% on N8 (mostly p) and 5% on F1 (mostly p), and 4% on the half of the atoms that is furthest from the defect.", "bonds_and_near_distances_that_change_most_Å_from_+1_to_0": ["Ga1–N5 2.999 → 2.011", "Ga2–F1 2.352 → 2.003", "Sn1–F1 2.231 → 2.034", "Ga1–F1 1.893 → 2.003", "N3–Ga1 1.940 → 2.025", "N6–Ga1 1.914 → 1.993"], "columns": "atom | place at x = 0, in Å from the defect's middle | move to x = 1, in Å | moments at x = 0 and 1, in μB | Bader charges likewise", "nearest_atoms": ["Sn1 | -0.77 -0.68 -0.44 | -0.01 -0.05 -0.03 | 0.00 0.00 | 2.16 2.18", "F1 | 0.77 0.68 0.44 | 0.07 -0.49 -0.11 | 0.06 0.00 | -0.83 -0.86", "Ga1 | 0.85 1.99 -0.93 | 0.01 0.06 0.49 | 0.01 0.00 | 1.75 1.76", "N1 | 0.89 -1.68 -1.12 | -0.01 -0.08 -0.06 | 0.00 0.00 | -1.67 -1.67", "N2 | -2.43 -1.68 -1.12 | -0.03 -0.02 -0.02 | 0.00 0.00 | -1.67 -1.66", "N3 | -0.88 1.19 -1.29 | 0.05 0.02 0.11 | 0.00 0.00 | -1.66 -1.67", "N4 | -0.83 -0.77 1.63 | -0.03 -0.01 0.00 | 0.00 0.00 | -1.64 -1.64", "N5 | 0.83 2.11 2.07 | 0.00 0.03 -0.50 | 0.71 0.00 | -1.24 -1.65", "Ga2 | 2.46 -0.70 -0.43 | -0.01 -0.02 0.00 | 0.00 0.00 | 1.73 1.76", "Ga3 | -0.82 1.10 2.27 | 0.06 0.04 -0.11 | 0.02 0.00 | 1.72 1.69", "N6 | 2.51 1.10 -1.24 | -0.03 0.05 0.09 | 0.00 0.00 | -1.68 -1.68", "N7 | 2.46 -0.76 1.54 | 0.05 -0.03 0.03 | 0.00 0.00 | -1.65 -1.65", "Ga4 | 2.46 1.07 2.23 | -0.05 0.04 -0.09 | 0.02 0.00 | 1.71 1.69", "N8 | 0.82 3.89 4.15 | -0.01 -0.01 -0.03 | 0.07 0.00 | -1.66 -1.69"]}, "curves_in_HSE06": {"columns": "x | Q in u½Å | the cell's energy in eV above its own minimum, of Sn_Ga–F_i(+1) | of Sn_Ga–F_i(0). Brackets mark a point that the curve leaves out, as one charge's electrons are changing their state there or before it, and a dash one that wasn't obtained.", "points": ["-1.17 | -6.72 | 2.619 | 5.235", "-0.89 | -5.09 | 1.418 | 4.071", "-0.60 | -3.48 | 0.624 | 3.199", "-0.33 | -1.88 | 0.171 | 2.512", "0.00 | 0.00 | 0.000 | 1.812", "0.20 | 1.15 | 0.054 | 1.394", "0.40 | 2.30 | 0.201 | 0.965", "0.60 | 3.45 | 0.406 | 0.538", "0.80 | 4.60 | (0.524) | 0.172", "1.00 | 5.75 | (0.395) | 0.000", "1.19 | 6.86 | (0.672) | 0.281", "1.27 | 7.31 | (1.023) | 0.634", "1.38 | 7.91 | (1.845) | 1.460", "1.47 | 8.45 | (3.057) | 2.676"]}, "host_crystal": {"primitive_cell_Å": ["3.1839 0.0000 0.0000", "-1.5920 2.7574 0.0000", "0.0000 0.0000 5.1846"], "supercell_matrix": [[3, -1, 1], [-2, -3, 2], [1, -2, -2]], "nearest_image_Å": 12.6, "means_over_directions_in_r²SCAN": {"optical_permittivity": 5.43, "static_permittivity": 9.95, "mean_longitudinal_optical_phonon_meV": 91}, "masses_of_one_band_and_valley_in_HSE06": {"electron": {"density_of_states": 0.2, "harmonic_mean": 0.2}, "hole": {"density_of_states": 1.4, "harmonic_mean": 0.51}}}, "notes_on_the_results": {"notes_with_values_in_HSE06_unless_they_name_another_method": ["In HISS the level stops moving along the line before it reaches the conduction band. An excited state, which an extended curve may follow, or other motions could still take it there, so this doesn't show that electrons are captured slowly.", "In r²SCAN the level lies outside the gap, so one of the two charges would give up its carrier to a band."]}, "run_times": ["HSE06 relaxation and search for lower electronic states in our DFT code, 3 runs (157 atoms): 22 to 27 s each on one H100.", "HSE06 in our DFT code: both charges' relaxations, the points of both curves, and the searches for lower electronic states (157 atoms): 203 s on one H100.", "HSE06 relaxation of the perfect supercell, and band edges in the primitive cell, in our DFT code (156 atoms): 16 s on one H200.", "HSE06 electron–phonon couplings with the band edges in our DFT code (157 atoms): 111 s on one H100.", "DD-r²SCAN in our DFT code: both charges' relaxations, the points of both curves, and the searches for lower electronic states (157 atoms): 272 s on one H100.", "DD-r²SCAN relaxation of the perfect supercell, and band edges in the primitive cell, in our DFT code (156 atoms): 23 s on one H200.", "HISS in our DFT code: both charges' relaxations, the points of both curves, and the searches for lower electronic states (157 atoms): 276 s on one H100.", "HISS relaxation of the perfect supercell, and band edges in the primitive cell, in our DFT code (156 atoms): 27 s on one H200.", "r²SCAN in our DFT code: both charges' relaxations, the points of both curves, and the searches for lower electronic states (157 atoms): 966 s on 32 vCPUs (Intel Xeon 6975P-C).", "r²SCAN relaxation of the perfect supercell, and band edges in the primitive cell, in our DFT code (156 atoms): 24 s on 32 vCPUs (AMD EPYC)."]}